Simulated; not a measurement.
{"material": "amorphous Sc₀.₇Al₀.₃O₁.₅ on InSb", "family": "amorphous insulators on silicon, germanium and other cubic channels", "design": {"channel": "InSb", "host": "Sc", "guest": "Al", "share": 0.3, "nitrogen": 0}, "what": "one cell of amorphous Sc₀.₇Al₀.₃O₁.₅", "formula": "Al13Sc31O66", "method": "Quenched from the melt with the learned potential PET-MAD, which also gave the vibrations, and relaxed with its cell in r²SCAN (our DFT code). The gap with vibrations is from one snapshot, so its difference from the gap at rest is noisy. A gap is at Γ. It passes over one filled level for every 20 anions, and up to as many empty ones that are spread over fewer than ten atoms. Our DFT code is version 0.2.0, and VASP is version 6.6.1, in our patched build r10. PET-MAD gives forces in two ways, as the gradient of its energy and by a quicker direct prediction, which needn't agree with it. This cell was quenched with the gradient, and the glasses in the method's own check against measurements with the direct forces. The optical permittivity is from r²SCAN in VASP.", "check_against_measurements": {"summary": "This method failed its check, against internal photoemission from one group on 12 channels and photoemission from seven groups on silicon. Between channels, a change in the insulator's conduction edge over the channel's valence edge was 0.68 eV off (root mean square), where 0.5 was allowed and predicting no change gives 0.70. A change of insulator was 0.69 eV off for electrons, against 0.64, and 0.87 for holes, against 0.92. Without silica, both were about twice as far off as predicting no change. Against internal photoemission, the conduction edges of insulators other than silica lay 0.5 eV too low on silicon, on average, and 0.5 eV too high on germanium. Barriers for holes were 0.7 eV too high on average, and Al₂O₃'s and HfO₂'s on silicon 0.9 to 2.3 eV too high. Nine of the alloy channels weren't compared, SiGe among them. The channel's gap, which the barrier for electrons subtracts, is unchecked, as are the density, the permittivity and the bonds.", "properties": {}}, "caveats": ["By our own rule, a cell is partly crystallised if its cations' strongest Bragg peak is over half a perfect crystal's. Glassy ones have 0.15 to 0.4 of it, and some lie between.", "The hybrid's gaps of these glasses can miss those of real films by about 2 eV either way. Silica's is 9.9 eV against a measured 8.9 (Afanas'ev and Stesmans, 2000)."], "quench_ps": 13.8, "partly_crystallised": false, "density_g_cm3": 3.541, "optical_permittivity_zz": 3.822, "gap_ev": {"r2scan": 4.224, "hse06": 5.457, "dielectric_dependent_pbe0": 6.344, "dielectric_dependent_pbe0_with_vibrations": 6.234}, "cations": {"Al": {"anions_around": 4.538, "median_bond_angstrom": 1.799}, "Sc": {"anions_around": 6.032, "median_bond_angstrom": 2.124}}, "largest_force_left_ev_angstrom": 0.046, "structure_from_learned_potential": {"lattice_angstrom": [[10.98, 0.0, 0.0], [0.0, 10.98, 0.0], [0.0, 0.0, 10.98]], "sites_fractional": [["Al", 0.6777, 0.9912, 0.4898], ["O", 0.8211, 0.8339, 0.9831], ["O", 0.6872, 0.1364, 0.406], ["Al", 0.2683, 0.1473, 0.9121], ["O", 0.4844, 0.9057, 0.1202], ["O", 0.7118, 0.3621, 0.4425], ["O", 0.8549, 0.6966, 0.777], ["Sc", 0.501, 0.2915, 0.0842], ["O", 0.3537, 0.3527, 0.214], ["O", 0.1966, 0.3034, 0.449], ["O", 0.8777, 0.7374, 0.3431], ["O", 0.7965, 0.6016, 0.5444], ["O", 0.1042, 0.6548, 0.3856], ["O", 0.5617, 0.3506, 0.9116], ["Sc", 0.0174, 0.023, 0.5317], ["Al", 0.6101, 0.9358, 0.7206], ["Sc", 0.2371, 0.7515, 0.3109], ["O", 0.743, 0.4995, 0.769], ["Al", 0.7278, 0.5229, 0.4211], ["Sc", 0.9096, 0.8647, 0.8091], ["O", 0.725, 0.2603, 0.6642], ["Al", 0.4171, 0.4758, 0.5619], ["Sc", 0.4237, 0.7315, 0.7775], ["O", 0.8206, 0.5198, 0.2911], ["Sc", 0.7173, 0.9966, 0.997], ["O", 0.8579, 0.1072, 0.0183], ["O", 0.2758, 0.4347, 0.644], ["O", 0.6103, 0.0608, 0.6183], ["O", 0.1098, 0.9084, 0.4084], ["Sc", 0.151, 0.7792, 0.5714], ["Sc", 0.5052, 0.7242, 0.1115], ["O", 0.3195, 0.9993, 0.9356], ["O", 0.778, 0.0025, 0.7978], ["O", 0.3119, 0.8103, 0.4726], ["Sc", 0.4802, 0.73, 0.4529], ["Al", 0.4687, 0.9889, 0.9848], ["O", 0.5266, 0.1999, 0.2577], ["Sc", 0.3751, 0.9824, 0.5274], ["O", 0.3299, 0.5566, 0.4388], ["O", 0.301, 0.2135, 0.7744], ["O", 0.9782, 0.9751, 0.1981], ["Sc", 0.1827, 0.5751, 0.7702], ["Al", 0.8142, 0.1543, 0.7564], ["O", 0.4425, 0.5531, 0.0972], ["O", 0.1592, 0.1938, 0.2433], ["Al", 0.6653, 0.2797, 0.3028], ["Sc", 0.3562, 0.2322, 0.3495], ["Sc", 0.1957, 0.315, 0.1022], ["Sc", 0.8529, 0.2979, 0.0426], ["O", 0.969, 0.1756, 0.4032], ["Sc", 0.0154, 0.0359, 0.0281], ["O", 0.5581, 0.1135, 0.038], ["O", 0.6974, 0.8315, 0.6142], ["Sc", 0.6681, 0.6459, 0.6788], ["Sc", 0.2132, 0.8347, 0.974], ["Al", 0.9703, 0.5964, 0.2984], ["O", 0.4139, 0.7076, 0.2733], ["Sc", 0.15, 0.4928, 0.4842], ["O", 0.1627, 0.6634, 0.9442], ["O", 0.2054, 0.4942, 0.0795], ["O", 0.4619, 0.877, 0.6678], ["O", 0.344, 0.2706, 0.9891], ["O", 0.7927, 0.2403, 0.212], ["O", 0.4672, 0.3699, 0.4396], ["O", 0.6881, 0.6761, 0.1192], ["O", 0.0581, 0.9125, 0.9035], ["O", 0.6013, 0.6893, 0.8425], ["O", 0.9335, 0.1413, 0.6501], ["O", 0.1333, 0.1622, 0.9898], ["O", 0.8034, 0.4865, 0.0264], ["O", 0.5526, 0.9131, 0.4158], ["O", 0.5904, 0.5948, 0.387], ["Sc", 0.9209, 0.5263, 0.6943], ["O", 0.4005, 0.1678, 0.5341], ["Sc", 0.8547, 0.8056, 0.1742], ["Sc", 0.2419, 0.2222, 0.6085], ["Sc", 0.7534, 0.6472, 0.9296], ["O", 0.7245, 0.959, 0.1934], ["O", 0.6144, 0.4111, 0.2039], ["Sc", 0.8555, 0.7862, 0.5132], ["Sc", 0.5729, 0.2467, 0.5525], ["O", 0.379, 0.7447, 0.9679], ["O", 0.3491, 0.536, 0.8519], ["O", 0.5194, 0.3793, 0.6745], ["O", 0.5724, 0.936, 0.878], ["O", 0.9883, 0.8617, 0.6265], ["O", 0.0144, 0.3572, 0.0767], ["O", 0.8343, 0.9629, 0.4526], ["Al", 0.6756, 0.3578, 0.7961], ["Sc", 0.4432, 0.5032, 0.2858], ["O", 0.0787, 0.6133, 0.6177], ["O", 0.2472, 0.7466, 0.7247], ["Sc", 0.8631, 0.2723, 0.53], ["O", 0.0454, 0.4419, 0.3284], ["Sc", 0.4024, 0.3658, 0.8189], ["O", 0.9729, 0.6561, 0.145], ["Sc", 0.0354, 0.5335, 0.019], ["Al", 0.726, 0.5236, 0.1621], ["Sc", 0.166, 0.0046, 0.2704], ["Al", 0.313, 0.587, 0.0018], ["O", 0.4893, 0.6222, 0.6179], ["O", 0.2047, 0.8616, 0.1591], ["O", 0.3472, 0.0393, 0.33], ["O", 0.9742, 0.3987, 0.5713], ["Al", 0.0737, 0.2855, 0.345], ["O", 0.7962, 0.2684, 0.8686], ["O", 0.1962, 0.0465, 0.586], ["Sc", 0.8416, 0.0749, 0.282], ["Sc", 0.5362, 0.0138, 0.2535], ["O", 0.0296, 0.4946, 0.8346]]}, "structure_after_r2scan": {"lattice_angstrom": [[10.903, -0.049, 0.084], [-0.049, 10.917, -0.025], [0.084, -0.025, 11.033]], "sites_fractional": [["Al", 0.6746, 0.9811, 0.4908], ["O", 0.8304, 0.8421, 0.9786], ["O", 0.6742, 0.127, 0.3999], ["Al", 0.2624, 0.1397, 0.9259], ["O", 0.4826, 0.912, 0.1211], ["O", 0.7142, 0.3584, 0.4377], ["O", 0.8549, 0.6991, 0.7722], ["Sc", 0.5014, 0.2942, 0.0812], ["O", 0.3536, 0.3552, 0.2199], ["O", 0.1912, 0.307, 0.467], ["O", 0.8811, 0.7399, 0.3362], ["O", 0.7994, 0.6045, 0.5365], ["O", 0.1061, 0.6557, 0.3712], ["O", 0.5565, 0.3533, 0.9091], ["Sc", 0.0175, 0.0248, 0.5181], ["Al", 0.6134, 0.9359, 0.7216], ["Sc", 0.2238, 0.78, 0.3174], ["O", 0.7464, 0.4943, 0.7523], ["Al", 0.7277, 0.5219, 0.4168], ["Sc", 0.9052, 0.8706, 0.796], ["O", 0.7229, 0.2487, 0.6599], ["Al", 0.4199, 0.4683, 0.5697], ["Sc", 0.4371, 0.726, 0.7927], ["O", 0.8216, 0.5199, 0.2865], ["Sc", 0.716, 0.0001, 0.9955], ["O", 0.8646, 0.1071, 0.9894], ["O", 0.2823, 0.4328, 0.659], ["O", 0.5899, 0.0536, 0.611], ["O", 0.1124, 0.9315, 0.384], ["Sc", 0.1685, 0.8138, 0.615], ["Sc", 0.5017, 0.7288, 0.1246], ["O", 0.328, 0.9961, 0.9209], ["O", 0.7687, 0.0057, 0.7844], ["O", 0.3045, 0.8144, 0.4884], ["Sc", 0.4669, 0.7195, 0.4606], ["Al", 0.4712, 0.9874, 0.9825], ["O", 0.5234, 0.2005, 0.2511], ["Sc", 0.3933, 0.9802, 0.5341], ["O", 0.3369, 0.5552, 0.4523], ["O", 0.2627, 0.2174, 0.7901], ["O", 0.9672, 0.9743, 0.1911], ["Sc", 0.1894, 0.5745, 0.7738], ["Al", 0.8205, 0.1579, 0.7576], ["O", 0.443, 0.5552, 0.1057], ["O", 0.1663, 0.206, 0.2616], ["Al", 0.6631, 0.2779, 0.2979], ["Sc", 0.3511, 0.2325, 0.3548], ["Sc", 0.1962, 0.3155, 0.1135], ["Sc", 0.8511, 0.2954, 0.0339], ["O", 0.9608, 0.1817, 0.4038], ["Sc", 0.0068, 0.0126, 0.0201], ["O", 0.5618, 0.1171, 0.0239], ["O", 0.7026, 0.8365, 0.6093], ["Sc", 0.674, 0.6451, 0.6759], ["Sc", 0.2164, 0.8311, 0.957], ["Al", 0.9732, 0.5964, 0.2895], ["O", 0.4012, 0.7123, 0.2825], ["Sc", 0.1518, 0.5074, 0.483], ["O", 0.1644, 0.6572, 0.9496], ["O", 0.2047, 0.4919, 0.0846], ["O", 0.4679, 0.8645, 0.6713], ["O", 0.3397, 0.2676, 0.9939], ["O", 0.7879, 0.2322, 0.2026], ["O", 0.4683, 0.3651, 0.4433], ["O", 0.6895, 0.679, 0.1186], ["O", 0.0621, 0.9097, 0.8797], ["O", 0.6106, 0.6825, 0.8439], ["O", 0.944, 0.1483, 0.6509], ["O", 0.1504, 0.1217, 0.0396], ["O", 0.806, 0.4867, 0.0228], ["O", 0.5468, 0.9055, 0.4177], ["O", 0.5898, 0.595, 0.385], ["Sc", 0.9274, 0.534, 0.6916], ["O", 0.3903, 0.1666, 0.5411], ["Sc", 0.8504, 0.8058, 0.1718], ["Sc", 0.2287, 0.2093, 0.6187], ["Sc", 0.7605, 0.6518, 0.9315], ["O", 0.721, 0.9588, 0.1881], ["O", 0.6162, 0.411, 0.2022], ["Sc", 0.8614, 0.7849, 0.5052], ["Sc", 0.5702, 0.2397, 0.5503], ["O", 0.3841, 0.743, 0.9775], ["O", 0.3543, 0.536, 0.8608], ["O", 0.5207, 0.3695, 0.6784], ["O", 0.5754, 0.9234, 0.8797], ["O", 0.9862, 0.8682, 0.6184], ["O", 0.0189, 0.3447, 0.0589], ["O", 0.8337, 0.9648, 0.4487], ["Al", 0.6678, 0.3573, 0.7876], ["Sc", 0.4412, 0.5042, 0.2896], ["O", 0.0946, 0.6297, 0.6215], ["O", 0.2548, 0.7576, 0.7583], ["Sc", 0.8637, 0.2787, 0.5339], ["O", 0.0483, 0.4433, 0.3239], ["Sc", 0.392, 0.3625, 0.8203], ["O", 0.9672, 0.654, 0.1362], ["Sc", 0.0367, 0.5286, 0.0164], ["Al", 0.7277, 0.5248, 0.1591], ["Sc", 0.1712, 0.0205, 0.2388], ["Al", 0.314, 0.5871, 0.0104], ["O", 0.4943, 0.614, 0.6245], ["O", 0.1999, 0.8645, 0.1437], ["O", 0.3485, 0.0404, 0.3264], ["O", 0.9762, 0.4102, 0.5651], ["Al", 0.0734, 0.2915, 0.3593], ["O", 0.7919, 0.2767, 0.8619], ["O", 0.1951, 0.0238, 0.597], ["Sc", 0.8371, 0.0734, 0.2833], ["Sc", 0.5321, 0.0152, 0.2603], ["O", 0.0311, 0.4972, 0.8308]]}, "run_times": ["r²SCAN and HSE06 on the channel's crystal in our DFT code (8 atoms): 59 s on 16 vCPUs (AMD EPYC).", "melt and quench of the insulator on the channel with PET-MAD, 10 runs (300 atoms): 729 to 1,687 s each on 16 vCPUs (AMD EPYC, Intel Xeon).", "r²SCAN relaxation of the stack in our DFT code, 10 runs (300 atoms): 378 to 933 s each on 16 vCPUs (AMD EPYC, Intel Xeon).", "melt, quench and vibrations of the glass with PET-MAD, on its energy's gradient, 6 runs (110 atoms): 1,768 to 1,846 s each on 4 vCPUs (Intel Xeon).", "r²SCAN relaxation of the glass in our DFT code, 6 runs (110 atoms): 106 to 324 s each on 16 vCPUs (AMD EPYC, Intel Xeon).", "levels of the glass in our DFT code, once with HSE06 and twice with dielectric-dependent PBE0, 6 runs (110 atoms): 231 to 377 s each on 16 vCPUs (AMD EPYC, Intel Xeon)."]}